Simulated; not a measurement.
{"formula": "Ba2Ga", "space_group": "I4/mmm", "property": "one free layer's structure and bands, and the energy to peel it off the crystal", "method": {"name": "r²SCAN+rVV10", "program": "dft", "known_error": "In our tests its exfoliation energies lay within the wide scatter of measurements for three crystals and 35% under the one measurement for a fourth, and of gapless layers only graphene has been compared, whose work function it put 0.3 eV too low."}, "notes": ["The layer's values leave out spin–orbit coupling.", "The layer was relaxed with about 14 Å of vacuum between its images, keeping its symmetry, and wasn't tested for distortions or unstable vibrations. Its cell is converged to about 0.3% by its stress, with any steps made between relaxations in fixed cells.", "The space group and the ground state are the bulk crystal's, as are the sizes of the errors in the later notes, though their warnings about the method hold for the layer too."], "caution": "Some of these results are doubtful; see the notes after them.", "structure": {"free_layer": {"layer_group_in_its_standard_setting": "p4/mmm", "cell": {"a": 4.092, "b": 4.092, "gamma": 90.0}, "columns": ["element", "x", "y", "height_Å"], "atoms": [["Ba", 0.0, 0.0, -1.842], ["Ba", 0.0, 0.0, 1.842], ["Ga", 0.5, 0.5, 0.0]], "relaxed_in": "r²SCAN+rVV10"}, "bulk_crystal": {"cell": {"a": 4.142, "c": 14.921}, "sites": [["Ba", "4e", 0, 0, 0.3768], ["Ga", "2a", 0, 0, 0]], "relaxed_in": "r²SCAN+rVV10", "starting_structure": "a calculated one from the Alexandria database"}}, "values": {"exfoliation_energy_meV_per_Å2": 34.5, "exfoliation_energy_meV_per_atom": 198, "layer_band_gap_eV": 0.0, "layer_states_at_fermi_level_per_eV_per_atom": 0.58, "layer_work_function_eV": 2.44, "layer_magnetic_order": "none", "layer_thickness_between_outermost_nuclei_Å": 3.68, "layer_strain_when_freed_percent": -1.2, "layer_spacing_in_the_crystal_Å": 7.46, "shortest_contact_between_layers_Å": 4.79}, "ground_state": {"method": "r²SCAN+rVV10", "program": "dft", "energy_above_hull_meV_per_atom": 22, "magnetic_order": "ferromagnetic", "kind_of_order_is_decided_in_this_method": false}, "notes_on_the_results": {"notes": ["Those differ slightly, which adds to the error of any difference between the runs, and can by itself fail a check.", "The crystal's moments died in the free layer, and its values are without them. A run can lose moments even where they would lower its energy, so the layer may still be magnetic.", "The shortest contact between the crystal's layers is Ba–Ba, which may be partly a chemical bond, unlike those in the van der Waals crystals of our tests.", "The remaining notes are on the crystal's structure and ground state.", "The magnetic order is undecided, since no order with opposed spins was tried. DFT often gives a metal weak moments that the real one lacks, so this one's may not be real."]}, "run_times": {"this_property": ["r²SCAN+rVV10 single point, 2 runs (3 atoms, 1,764 k-points, spin-polarised): 29 to 61 s each on 16 vCPUs (AMD EPYC).", "r²SCAN+rVV10 single point, 3 runs (3 atoms, 196 k-points, cell with vacuum): from 13 s to 51 s (spin-polarised) on 4 vCPUs (AMD EPYC), summing to 1.8 min.", "r²SCAN+rVV10 relaxation in a fixed cell, 3 runs (3 atoms, 196 k-points, cell with vacuum, 3 steps): 32 to 36 s each on 4 vCPUs (AMD EPYC), summing to 1.7 min.", "r²SCAN+rVV10 single point with band energies (3 atoms, 196 k-points, bands at 103 k-points, cell with vacuum): 23 s on 4 vCPUs (AMD EPYC).", "Together these used 40 vCPU-minutes."]}}